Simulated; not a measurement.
{"subject": "Diffusion of one In adatom on Si(111), with one F on each top Si atom", "series": ["Adatoms on Si(111), with one F on each top Si atom, in which the adatom changes"], "substrate": "The cell has F₉H₉Si₅₄ and one adatom, in 11.53 × 11.53 Å at 120°, and is 25.6 Å high. The slab was cut from the bulk crystal, with 3 bilayers and an H-capped back. The lowest bilayer and its H are held. Its lattice constants are r²SCAN+rVV10's. The full, ordered layer is an idealised ending. The clean slab was relaxed in each semilocal method, also from one random shake, which found nothing lower by over 0.02 eV.", "method": {"r²SCAN+rVV10": "Plane-wave PAW in the DFT code, with a cutoff of 570 eV (the middle of a smooth one), 2 × 2 k-points centred on Γ, Gaussian smearing of 0.01 eV extrapolated to zero, and a dipole correction. Spin is collinear, with a free moment. Each site and saddle is converged to 0.03 eV/Å on DFT's own forces, and each saddle's DFT curvature along its path is negative or nearly zero, unless a doubt says otherwise. Forces had an SCF tolerance of 1e-6 eV an atom, which is looser than the default. Each energy had the default, and the program's search for lower electronic states.", "rev-vdW-DF2": "Converged in the same way in the same cell, with a cutoff of 510 eV. Its points began at r²SCAN+rVV10's, and it had no search of its own for other sites or paths.", "PBEsol": "Converged in the same way in the same cell, with a cutoff of 510 eV. Its points began at r²SCAN+rVV10's, and it had no search of its own for other sites or paths.", "HSE06+D3(BJ)": "Single points on r²SCAN+rVV10's structures, at 510 eV, with the search for lower electronic states. D3 has its published weights, under which its coefficients can jump along a path, so the barriers are HSE06's without it. Only each route's highest saddle was repeated.", "search": "The learned potential PET-MAD-S v1.6.0, corrected to this case's 14 r²SCAN+rVV10 points, proposed the structures. From 8 unlike places it found 2 sites and traced 1 path between sites. Exchange with the surface's atoms isn't covered. Every energy here is DFT's, but which sites a saddle joins, and the stability of each point in other directions, rest on that corrected potential. Two uncorrected potentials also relaxed starts on and between the surface's caps, and gave no new low site. Routes that stop at a minimum beneath the surface weren't sought.", "left_out": "The energies have no zero-point or thermal part, and no spin–orbit coupling. The cell is neutral, and the surface has no defects but those named."}, "known_errors": ["Against 87 measured barriers on flat faces, mostly of metals, r²SCAN+rVV10's median error is 26% (0.08 eV), more often too high than too low, which misses our mark of 20%. Between cases that share an adatom or a substrate and differ by over 0.1 eV, it has the right order in 169 of 186 pairs, with a mean error of 47% of the mean difference. The measurements have errors too, and those of different laboratories sometimes differ severalfold. Only 9 of them aren't on metals (Ge(001), Si(001), TiO2(110), graphene), and there the median error is 31% (0.09 eV), or 26% in PBEsol.", "Against 26 measured adsorption energies of metal atoms, nearly all on metals, r²SCAN+rVV10's median error is 26% (0.53 eV; always guessing the measured median gives 15%), and it binds too strongly in 21. That misses our mark of 10%.", "A harder search from other starts, begun on another potential, was made for 19 random cases of this sort (4 slower ones, on the less symmetric faces above all, had not ended, and may do worse). It changed 1 of 18 barriers by over 0.03 eV (+0.12 eV), and 3 more had a value in only one of the searches. Rearranged structures are only met by chance, and it met one over 0.1 eV below the usual search's lowest in 4 of those cases. In one its lowest site was 0.1 eV (3%) lower.", "Thicker or wider slabs of this sort weren't tried with an adatom."], "meanings": "An adsorption energy is from the clean slab and the free atom, and is negative where the atom binds. A barrier for hopping is the highest saddle on the lowest route that was found from the adatom's lowest site to a copy of it, less that site's energy. A structure counts as rearranged, and not as a site, if an atom of the slab has left its place, or if the adatom lies over 2 Å below where it would touch the slab from above (by covalent radii). The capping F isn't counted in that height, so a site may lie between the caps or under them. At a site no such F has come off the slab.", "doubts": ["Some of these results are doubtful; see the notes after them."], "energies_eV": {"barrier for hopping, in the easiest direction": {"r²SCAN+rVV10": 0.115, "rev-vdW-DF2": 0.096, "PBEsol": 0.121, "HSE06": 0.087}, "adsorption energy": {"r²SCAN+rVV10": -1.673, "rev-vdW-DF2": -1.75, "PBEsol": -1.842, "HSE06+D3(BJ)": -1.73}}, "agreement_between_methods": ["The barrier for hopping spans 0.034 eV among these 4 methods, or 32% of their mean size.", "The adsorption energy spans 0.169 eV among these 4 methods, or 10% of their mean size.", "They agree on the sign of each energy that more than one of them gives."], "rates_per_second": {"about": "At 25, 100, 250 and 400 °C, for crossing one copy of that saddle from the site that its barrier counts from, by transition-state theory with no tunnelling or recrossing. Every method takes r²SCAN+rVV10's prefactors, which treat the adatom alone, on a held slab, as a quantum harmonic oscillator. The prefactors haven't been checked against measurements, and an error of 0.1 eV in a barrier changes a rate 49-fold at 25 °C and 5.6-fold at 400 °C.", "hopping, in the easiest direction": {"prefactor": "1.2e12, 1.2e12, 1.2e12, 1.2e12 (from vibrations of 1.6, 1.6 and 2.6 THz at the site, and 2.2 and 2.8 THz across the saddle)", "note": "The barrier is under 3 kT from 100 °C in rev-vdW-DF2 and HSE06, and from 250 °C in r²SCAN+rVV10 and PBEsol. The motion is then no longer by separate hops, and the rate is only a scale.", "r²SCAN+rVV10": "1.3e10, 3.2e10, 9.0e10, 1.6e11", "rev-vdW-DF2": "2.8e10, 5.8e10, 1.4e11, 2.2e11", "PBEsol": "1.0e10, 2.7e10, 7.9e10, 1.4e11", "HSE06": "3.9e10, 7.7e10, 1.7e11, 2.6e11", "fastest_over_slowest": "3.8, 2.9, 2.1, 1.8"}}, "routes_in_r²SCAN+rVV10": {"barrier for hopping, in the easiest direction": "Routes of this height span the whole plane. On the corrected potential one of them has 2 moves, of 2.2 and 2.2 Å, and advances by (1.9, 3.3) Å."}, "sites_and_saddles_in_r²SCAN+rVV10": {"lowest site": {"nearest_neighbours_A": "3 F at 2.52", "height_over_the_clean_slab's_outermost_atom_A": 1.45, "most_displaced_atom_of_the_slab": "F, by 0.22 Å", "adatom's_Hirshfeld_moment_muB": 0.0, "cell's_moment_muB": 0.5, "atoms_around_the_adatom_A": "In 0.00 0.00 0.00; F -1.74 -1.01 -1.53; F 0.01 2.01 -1.52; F 1.74 -1.00 -1.52; Si -1.90 -1.10 -3.19; Si 0.01 2.19 -3.19; Si 1.90 -1.10 -3.19; Si 0.00 0.00 -3.97"}, "saddle of the hop": {"energy_over_the_lowest_site_eV": 0.115, "nearest_neighbours_A": "2 F at 2.42", "height_over_the_clean_slab's_outermost_atom_A": 1.53, "most_displaced_atom_of_the_slab": "F, by 0.23 Å", "adatom's_Hirshfeld_moment_muB": 0.0, "cell's_moment_muB": 0.5, "adatom's_rough_share_of_the_motion_along_the_path": 0.96, "atoms_around_the_adatom_A": "In 0.00 0.00 0.00; F 0.89 -1.57 -1.62; F -0.91 1.55 -1.62; F 2.67 1.54 -1.55; F -2.69 -1.56 -1.56; Si -0.97 1.65 -3.30; Si 0.95 -1.67 -3.30; Si -0.97 -0.56 -4.02"}, "other site 1": {"energy_over_the_lowest_site_eV": 0.016, "nearest_neighbours_A": "1 F at 2.52, 2 F at 2.53", "height_over_the_clean_slab's_outermost_atom_A": 1.47, "most_displaced_atom_of_the_slab": "F, by 0.23 Å", "adatom's_Hirshfeld_moment_muB": 0.0, "cell's_moment_muB": 0.5, "atoms_around_the_adatom_A": "In 0.00 0.00 0.00; F -1.73 1.00 -1.54; F 0.01 -2.01 -1.53; F 1.74 1.00 -1.53; Si -1.89 1.10 -3.20; Si 0.01 -2.19 -3.20; Si 1.90 1.09 -3.20"}}, "clean_surface": {"band_edges_on_a_Γ_centred_3x3_mesh_from_the_vacuum_eV": {"r²SCAN+rVV10": [-6.69, -5.53], "HSE06+D3(BJ)": [-7.07, -5.48]}, "the_same_at_the_k_points_of_the_adatom's_runs,_which_can_miss_the_edges": {"r²SCAN+rVV10": [-6.69, -5.53], "HSE06+D3(BJ)": [-7.07, -5.47]}}, "free_atom": {"moment_muB": {"r²SCAN+rVV10": 1.0, "rev-vdW-DF2": 1.0, "PBEsol": 1.0, "HSE06+D3(BJ)": 1.0}}, "notes_on_the_results": {"doubts": ["In r²SCAN+rVV10 the lowest site, saddle of the hop and other site 1 have partly filled or nearly touching levels, so the energy and moment there may depend on the cell and the k-mesh, and no polaron was sought.", "For the lowest site and saddle of the hop, the program warned in HSE06+D3(BJ) that the gap may close between the k-points."]}, "run_times": ["r²SCAN+rVV10 relaxation of a clean slab (72 atoms): 74 s on 16 vCPUs (AMD EPYC).", "search for sites and paths on the learned potential PET-MAD-S v1.6.0 (73 atoms): 55 s on 8 vCPUs (AMD EPYC).", "r²SCAN+rVV10 single points that steer the search in the DFT code, 4 runs (73 atoms): 11 to 14 s each on one H100.", "search for sites and paths on the learned potential PET-MAD-S v1.6.0, corrected to the DFT points so far, 2 runs (73 atoms): 148 to 307 s each on 8 vCPUs (AMD EPYC).", "r²SCAN+rVV10 points that settle a minimum, and its search for lower states, in the DFT code, 2 runs (73 atoms): 34 to 35 s each on one H100.", "r²SCAN+rVV10 points that settle a saddle, and its search for lower states, in the DFT code (73 atoms): 33 s on one H100.", "search for sites between the caps, on the learned potential PET-MAD-S v1.6.0 (73 atoms): 50 s on 16 vCPUs (AMD EPYC).", "search for sites between the caps, on the learned potential PET-OMat-S v1.0.0 (73 atoms): 61 s on 16 vCPUs (AMD EPYC).", "r²SCAN+rVV10 single point of a clean slab, with the search for lower states, in the DFT code (72 atoms): 52 s on 16 vCPUs (AMD EPYC).", "r²SCAN+rVV10 states of a free atom in the DFT code (1 atoms): 224 s on 8 vCPUs (AMD EPYC).", "r²SCAN+rVV10 single point of a clean slab, for its band edges, in the DFT code (72 atoms): 9 s on one H200.", "r²SCAN+rVV10 single points for the adatom's vibrations in the DFT code, 2 runs (73 atoms): 21 to 22 s each on one H100.", "rev-vdW-DF2 relaxation of a clean slab, 2 runs (72 atoms): 16 to 64 s each on 16 vCPUs (AMD EPYC).", "rev-vdW-DF2 single point of a clean slab, with the search for lower states, in the DFT code (72 atoms): 41 s on 16 vCPUs (AMD EPYC).", "rev-vdW-DF2 states of a free atom in the DFT code (1 atoms): 142 s on 8 vCPUs (AMD EPYC).", "rev-vdW-DF2 points that settle a minimum, and its search for lower states, in the DFT code, 2 runs (73 atoms): 24 to 38 s each on one H100.", "rev-vdW-DF2 points that settle a saddle, and its search for lower states, in the DFT code (73 atoms): 24 s on one H100.", "PBEsol relaxation of a clean slab, 2 runs (72 atoms): 12 to 57 s each on 16 vCPUs (AMD EPYC).", "PBEsol single point of a clean slab, with the search for lower states, in the DFT code (72 atoms): 44 s on 16 vCPUs (AMD EPYC).", "PBEsol states of a free atom in the DFT code (1 atoms): 118 s on 8 vCPUs (AMD EPYC).", "PBEsol points that settle a minimum, and its search for lower states, in the DFT code, 2 runs (73 atoms): 23 to 33 s each on one H100.", "PBEsol points that settle a saddle, and its search for lower states, in the DFT code (73 atoms): 25 s on one H100.", "HSE06+D3(BJ) single point of a clean slab, with the search for lower states, in the DFT code (72 atoms): 25 s on one H200.", "HSE06+D3(BJ) states of a free atom in the DFT code (1 atoms): 234 s on 8 vCPUs (AMD EPYC).", "HSE06+D3(BJ) single point of a clean slab, for its band edges, in the DFT code (72 atoms): 13 s on one H200.", "HSE06+D3(BJ) single points, with the search for lower states, in the DFT code (73 atoms): 44 s on one H100."]}